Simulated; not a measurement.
{"material": "amorphous Ti₀.₇Ba₀.₃O₁.₄₆N₀.₁₆ on GaN", "family": "amorphous insulators on GaN and silicon carbide", "design": {"channel": "GaN", "host": "Ti", "guest": "Ba", "share": 0.3, "nitrogen": 0.1}, "what": "one periodic stack of amorphous Ti₀.₇Ba₀.₃O₁.₄₆N₀.₁₆ and GaN(0001), with two interfaces", "formula": "Ba12Ga120Ti28H18N128O65", "method": "Quenched from the melt with the learned potential PET-MAD, and partly relaxed in r²SCAN with the channel's inner planes held. The barriers use this stack's line-up, HSE06 edges for the channel, and dielectric-dependent PBE0 edges for the vibrating glass. The channel is two mirrored halves, whose backs are capped with hydrogen and face each other across a gap.", "check_against_measurements": {"summary": "Barriers for holes were compared with 18 photoemission values from three groups, mostly of simple oxides on GaN. A change of insulator within one group's values was 0.63 eV off, against 1.03 eV for predicting no change, but among the metal oxides alone it was hardly better than predicting no change. Barriers for electrons failed the same check (1.6 eV off, no better than no change), and oxynitrides, the interface's own dipole and the other properties are unchecked.", "properties": {"barrier for holes": {"bar": "missed, with an error in a change of 0.63 eV, where 0.5 was allowed and predicting no change gives 1.03", "least_change_taken_as_resolved": "0.65 eV"}}, "failed": {"barrier for electrons": "an error in a change of 1.63 eV, against a bar of 0.50 and 1.60 for predicting no change"}}, "known_limit": "Against 12 measured cases on GaN and SiC, ten of this method's conduction edges were within about 0.8 eV, as often high as low. MgO's was about 3 eV too low, and that of an oxide of Al and Ti 1.5 eV too high. So a change in the barrier for electrons between insulators was no better than predicting none.", "caveats": ["By our own rule, a cell is partly crystallised if its cations' strongest Bragg peak is over half a perfect crystal's. Glassy ones have 0.15 to 0.4 of it, and some lie between.", "The hybrid's gaps of these glasses can miss those of real films by about 2 eV either way. Silica's is 9.9 eV against a measured 8.9 (Afanas'ev and Stesmans, 2000), and MgO's barriers on GaN are 2.3 eV for holes and 0.1 for electrons, against a measured 1.2 and 2.8 (Supardan and colleagues, 2019)."], "against_photoemission": "This very pair wasn't compared. In the check's TiO₂ on GaN, the insulator's conduction edge over the channel's valence edge is 0.53 eV above one group's measured value, and the barrier for holes is 0.34 eV above one group's measured value. Nitrogen moves the valence edge, and this design may miss by another amount.", "quench_ps": 13.8, "partly_crystallised": false, "strongest_bragg_peak_of_the_cations": 0.164, "barriers_ev": {"electrons": 1.358, "holes": 0.14}, "r2scan_gap_at_one_k_point_ev": 1.458, "largest_force_left_ev_angstrom": 0.163, "structure_from_learned_potential": {"lattice_angstrom": [[9.567, 5.524, 0.0], [-9.567, 5.524, 0.0], [0.0, 0.0, 46.988]], "sites_fractional": [["Ga", 0.0013, 0.4997, 0.6024], ["Ga", 0.1651, 0.8373, 0.5971], ["Ga", 0.0015, 0.9998, 0.5969], ["Ga", 0.1717, 0.3341, 0.5987], ["Ga", 0.3385, 0.6643, 0.5955], ["Ga", 0.3324, 0.1647, 0.5973], ["Ga", 0.4993, 0.4975, 0.5958], ["Ga", 0.6669, 0.8313, 0.5964], ["Ga", 0.4971, 0.9979, 0.5983], ["Ga", 0.6653, 0.3317, 0.5977], ["Ga", 0.8338, 0.6651, 0.5946], ["Ga", 0.8346, 0.1674, 0.5891], ["N", 0.1676, 0.6668, 0.5858], ["N", 0.3344, 0.0003, 0.5831], ["N", 0.1665, 0.1649, 0.5836], ["N", 0.3336, 0.4977, 0.582], ["N", 0.5032, 0.8369, 0.5834], ["N", 0.4999, 0.3303, 0.5833], ["N", 0.6662, 0.6649, 0.5824], ["N", 0.8337, 0.9992, 0.5831], ["N", 0.6653, 0.1647, 0.5836], ["N", 0.8345, 0.496, 0.5846], ["N", 0.999, 0.8334, 0.5822], ["N", 0.0034, 0.3355, 0.5846], ["Ga", 0.1663, 0.6666, 0.543], ["Ga", 0.3333, 0.0001, 0.5419], ["Ga", 0.167, 0.1668, 0.5422], ["Ga", 0.3335, 0.4995, 0.5413], ["Ga", 0.5004, 0.8342, 0.5418], ["Ga", 0.4996, 0.3328, 0.5419], ["Ga", 0.6662, 0.6659, 0.5413], ["Ga", 0.8336, 0.998, 0.5409], ["Ga", 0.6642, 0.1662, 0.5412], ["Ga", 0.834, 0.4989, 0.5425], ["Ga", 0.0004, 0.8337, 0.5413], ["Ga", 0.0035, 0.3368, 0.5419], ["N", 0.0, 0.5, 0.5282], ["N", 0.1667, 0.8333, 0.5282], ["N", 0.0, 0.0, 0.5282], ["N", 0.1667, 0.3333, 0.5282], ["N", 0.3333, 0.6667, 0.5282], ["N", 0.3333, 0.1667, 0.5282], ["N", 0.5, 0.5, 0.5282], ["N", 0.6667, 0.8333, 0.5282], ["N", 0.5, 0.0, 0.5282], ["N", 0.6667, 0.3333, 0.5282], ["N", 0.8333, 0.6667, 0.5282], ["N", 0.8333, 0.1667, 0.5282], ["Ga", 0.0, 0.5, 0.4866], ["Ga", 0.1667, 0.8333, 0.4866], ["Ga", 0.0, 0.0, 0.4866], ["Ga", 0.1667, 0.3333, 0.4866], ["Ga", 0.3333, 0.6667, 0.4866], ["Ga", 0.3333, 0.1667, 0.4866], ["Ga", 0.5, 0.5, 0.4866], ["Ga", 0.6667, 0.8333, 0.4866], ["Ga", 0.5, 0.0, 0.4866], ["Ga", 0.6667, 0.3333, 0.4866], ["Ga", 0.8333, 0.6667, 0.4866], ["Ga", 0.8333, 0.1667, 0.4866], ["N", 0.1667, 0.6667, 0.4729], ["N", 0.3333, 1.0, 0.4729], ["N", 0.1667, 0.1667, 0.4729], ["N", 0.3333, 0.5, 0.4729], ["N", 0.5, 0.8333, 0.4729], ["N", 0.5, 0.3333, 0.4729], ["N", 0.6667, 0.6667, 0.4729], ["N", 0.8333, 1.0, 0.4729], ["N", 0.6667, 0.1667, 0.4729], ["N", 0.8333, 0.5, 0.4729], ["N", 0.0, 0.8333, 0.4729], ["N", 1.0, 0.3333, 0.4729], ["Ga", 0.1667, 0.6667, 0.4313], ["Ga", 0.3333, 1.0, 0.4313], ["Ga", 0.1667, 0.1667, 0.4313], ["Ga", 0.3333, 0.5, 0.4313], ["Ga", 0.5, 0.8333, 0.4313], ["Ga", 0.5, 0.3333, 0.4313], ["Ga", 0.6667, 0.6667, 0.4313], ["Ga", 0.8333, 1.0, 0.4313], ["Ga", 0.6667, 0.1667, 0.4313], ["Ga", 0.8333, 0.5, 0.4313], ["Ga", 0.0, 0.8333, 0.4313], ["Ga", 1.0, 0.3333, 0.4313], ["N", 0.0, 0.5, 0.4177], ["N", 0.1667, 0.8333, 0.4177], ["N", 0.0, 0.0, 0.4177], ["N", 0.1667, 0.3333, 0.4177], ["N", 0.3333, 0.6667, 0.4177], ["N", 0.3333, 0.1667, 0.4177], ["N", 0.5, 0.5, 0.4177], ["N", 0.6667, 0.8333, 0.4177], ["N", 0.5, 0.0, 0.4177], ["N", 0.6667, 0.3333, 0.4177], ["N", 0.8333, 0.6667, 0.4177], ["N", 0.8333, 0.1667, 0.4177], ["Ga", 0.0, 0.5, 0.376], ["Ga", 0.1667, 0.8333, 0.376], ["Ga", 0.0, 0.0, 0.376], ["Ga", 0.1667, 0.3333, 0.376], ["Ga", 0.3333, 0.6667, 0.376], ["Ga", 0.3333, 0.1667, 0.376], ["Ga", 0.5, 0.5, 0.376], ["Ga", 0.6667, 0.8333, 0.376], ["Ga", 0.5, 0.0, 0.376], ["Ga", 0.6667, 0.3333, 0.376], ["Ga", 0.8333, 0.6667, 0.376], ["Ga", 0.8333, 0.1667, 0.376], ["N", 0.1667, 0.6667, 0.3624], ["N", 0.3333, 1.0, 0.3624], ["N", 0.1667, 0.1667, 0.3624], ["N", 0.3333, 0.5, 0.3624], ["N", 0.5, 0.8333, 0.3624], ["N", 0.5, 0.3333, 0.3624], ["N", 0.6667, 0.6667, 0.3624], ["N", 0.8333, 1.0, 0.3624], ["N", 0.6667, 0.1667, 0.3624], ["N", 0.8333, 0.5, 0.3624], ["N", 0.0, 0.8333, 0.3624], ["N", 1.0, 0.3333, 0.3624], ["H", 0.3333, 1.0, 0.3407], ["H", 0.1667, 0.1667, 0.3407], ["H", 0.3333, 0.5, 0.3407], ["H", 0.5, 0.8333, 0.3407], ["H", 0.6667, 0.6667, 0.3407], ["H", 0.6667, 0.1667, 0.3407], ["H", 0.8333, 0.5, 0.3407], ["H", 0.0, 0.8333, 0.3407], ["H", 1.0, 0.3333, 0.3407], ["Ga", 0.9945, 0.4989, 0.9991], ["Ga", 0.1611, 0.837, 0.999], ["Ga", 0.9948, 0.9973, 0.0009], ["Ga", 0.1624, 0.3352, 0.0002], ["Ga", 0.3305, 0.6675, 0.9995], ["Ga", 0.3295, 0.1663, 0.01], ["Ga", 0.494, 0.4995, 0.9983], ["Ga", 0.6598, 0.8327, 0.0002], ["Ga", 0.4983, 0.9975, 0.9988], ["Ga", 0.663, 0.3314, 0.0003], ["Ga", 0.8295, 0.6647, 0.0008], ["Ga", 0.8315, 0.1654, 0.0021], ["N", 0.1615, 0.6687, 0.0119], ["N", 0.3319, 0.9993, 0.014], ["N", 0.1612, 0.1661, 0.0138], ["N", 0.33, 0.4998, 0.0142], ["N", 0.4945, 0.833, 0.0147], ["N", 0.498, 0.3349, 0.0137], ["N", 0.6609, 0.6645, 0.0126], ["N", 0.8301, 0.9984, 0.0146], ["N", 0.6622, 0.164, 0.0137], ["N", 0.8277, 0.4979, 0.0141], ["N", 0.995, 0.8327, 0.0148], ["N", 0.9974, 0.334, 0.0143], ["Ga", 0.1661, 0.6666, 0.0543], ["Ga", 0.3335, 0.9968, 0.0561], ["Ga", 0.1632, 0.1668, 0.0565], ["Ga", 0.3336, 0.5006, 0.0551], ["Ga", 0.4994, 0.8331, 0.0554], ["Ga", 0.5029, 0.3368, 0.0562], ["Ga", 0.666, 0.6667, 0.0547], ["Ga", 0.8324, 0.9994, 0.0557], ["Ga", 0.6657, 0.1658, 0.0552], ["Ga", 0.8334, 0.5001, 0.0553], ["Ga", 0.9995, 0.833, 0.0556], ["Ga", 0.9998, 0.334, 0.0555], ["N", 0.0, 0.5, 0.0689], ["N", 0.1667, 0.8333, 0.0689], ["N", 0.0, 0.0, 0.0689], ["N", 0.1667, 0.3333, 0.0689], ["N", 0.3333, 0.6667, 0.0689], ["N", 0.3333, 0.1667, 0.0689], ["N", 0.5, 0.5, 0.0689], ["N", 0.6667, 0.8333, 0.0689], ["N", 0.5, 0.0, 0.0689], ["N", 0.6667, 0.3333, 0.0689], ["N", 0.8333, 0.6667, 0.0689], ["N", 0.8333, 0.1667, 0.0689], ["Ga", 0.0, 0.5, 0.1105], ["Ga", 0.1667, 0.8333, 0.1105], ["Ga", 0.0, 0.0, 0.1105], ["Ga", 0.1667, 0.3333, 0.1105], ["Ga", 0.3333, 0.6667, 0.1105], ["Ga", 0.3333, 0.1667, 0.1105], ["Ga", 0.5, 0.5, 0.1105], ["Ga", 0.6667, 0.8333, 0.1105], ["Ga", 0.5, 0.0, 0.1105], ["Ga", 0.6667, 0.3333, 0.1105], ["Ga", 0.8333, 0.6667, 0.1105], ["Ga", 0.8333, 0.1667, 0.1105], ["N", 0.1667, 0.6667, 0.1242], ["N", 0.3333, 1.0, 0.1242], ["N", 0.1667, 0.1667, 0.1242], ["N", 0.3333, 0.5, 0.1242], ["N", 0.5, 0.8333, 0.1242], ["N", 0.5, 0.3333, 0.1242], ["N", 0.6667, 0.6667, 0.1242], ["N", 0.8333, 1.0, 0.1242], ["N", 0.6667, 0.1667, 0.1242], ["N", 0.8333, 0.5, 0.1242], ["N", 0.0, 0.8333, 0.1242], ["N", 1.0, 0.3333, 0.1242], ["Ga", 0.1667, 0.6667, 0.1658], ["Ga", 0.3333, 1.0, 0.1658], ["Ga", 0.1667, 0.1667, 0.1658], ["Ga", 0.3333, 0.5, 0.1658], ["Ga", 0.5, 0.8333, 0.1658], ["Ga", 0.5, 0.3333, 0.1658], ["Ga", 0.6667, 0.6667, 0.1658], ["Ga", 0.8333, 1.0, 0.1658], ["Ga", 0.6667, 0.1667, 0.1658], ["Ga", 0.8333, 0.5, 0.1658], ["Ga", 0.0, 0.8333, 0.1658], ["Ga", 1.0, 0.3333, 0.1658], ["N", 0.0, 0.5, 0.1794], ["N", 0.1667, 0.8333, 0.1794], ["N", 0.0, 0.0, 0.1794], ["N", 0.1667, 0.3333, 0.1794], ["N", 0.3333, 0.6667, 0.1794], ["N", 0.3333, 0.1667, 0.1794], ["N", 0.5, 0.5, 0.1794], ["N", 0.6667, 0.8333, 0.1794], ["N", 0.5, 0.0, 0.1794], ["N", 0.6667, 0.3333, 0.1794], ["N", 0.8333, 0.6667, 0.1794], ["N", 0.8333, 0.1667, 0.1794], ["Ga", 0.0, 0.5, 0.2211], ["Ga", 0.1667, 0.8333, 0.2211], ["Ga", 0.0, 0.0, 0.2211], ["Ga", 0.1667, 0.3333, 0.2211], ["Ga", 0.3333, 0.6667, 0.2211], ["Ga", 0.3333, 0.1667, 0.2211], ["Ga", 0.5, 0.5, 0.2211], ["Ga", 0.6667, 0.8333, 0.2211], ["Ga", 0.5, 0.0, 0.2211], ["Ga", 0.6667, 0.3333, 0.2211], ["Ga", 0.8333, 0.6667, 0.2211], ["Ga", 0.8333, 0.1667, 0.2211], ["N", 0.1667, 0.6667, 0.2347], ["N", 0.3333, 1.0, 0.2347], ["N", 0.1667, 0.1667, 0.2347], ["N", 0.3333, 0.5, 0.2347], ["N", 0.5, 0.8333, 0.2347], ["N", 0.5, 0.3333, 0.2347], ["N", 0.6667, 0.6667, 0.2347], ["N", 0.8333, 1.0, 0.2347], ["N", 0.6667, 0.1667, 0.2347], ["N", 0.8333, 0.5, 0.2347], ["N", 0.0, 0.8333, 0.2347], ["N", 1.0, 0.3333, 0.2347], ["H", 0.3333, 1.0, 0.2564], ["H", 0.1667, 0.1667, 0.2564], ["H", 0.3333, 0.5, 0.2564], ["H", 0.5, 0.8333, 0.2564], ["H", 0.6667, 0.6667, 0.2564], ["H", 0.6667, 0.1667, 0.2564], ["H", 0.8333, 0.5, 0.2564], ["H", 0.0, 0.8333, 0.2564], ["H", 1.0, 0.3333, 0.2564], ["O", 0.9557, 0.465, 0.9611], ["Ti", 0.1929, 0.1782, 0.7222], ["Ti", 0.2306, 0.521, 0.7319], ["O", 0.8031, 0.3338, 0.9095], ["Ti", 0.5275, 0.2746, 0.7184], ["O", 0.2933, 0.9876, 0.685], ["Ba", 0.9114, 0.8156, 0.7664], ["N", 0.6156, 0.9435, 0.7342], ["O", 0.3907, 0.6686, 0.6331], ["O", 0.4735, 0.2935, 0.6827], ["O", 0.1166, 0.6709, 0.8703], ["O", 0.6122, 0.1843, 0.6926], ["O", 0.4171, 0.2822, 0.8896], ["Ba", 0.0175, 0.2889, 0.6763], ["Ti", 0.9781, 0.8296, 0.9437], ["O", 0.0986, 0.1856, 0.873], ["O", 0.6456, 0.3014, 0.637], ["O", 0.3754, 0.7037, 0.8479], ["Ba", 0.3718, 0.1401, 0.938], ["O", 0.8954, 0.1524, 0.8346], ["O", 0.5962, 0.6457, 0.8808], ["Ti", 0.5046, 0.1616, 0.6575], ["N", 0.3095, 0.1767, 0.8325], ["Ba", 0.7465, 0.5442, 0.9029], ["O", 0.2432, 0.0109, 0.7865], ["N", 0.6804, 0.7473, 0.7311], ["O", 0.4872, 0.0128, 0.6375], ["O", 0.3427, 0.1689, 0.6376], ["O", 0.9923, 0.8547, 0.6804], ["Ti", 0.4857, 0.8335, 0.942], ["O", 0.7809, 0.052, 0.6897], ["O", 0.0041, 0.6958, 0.8115], ["Ti", 0.1807, 0.9943, 0.8247], ["O", 0.2753, 0.9004, 0.8419], ["N", 0.5038, 0.7962, 0.9026], ["O", 0.6122, 0.2021, 0.7469], ["O", 0.6953, 0.6993, 0.6796], ["Ti", 0.1525, 0.8527, 0.8817], ["O", 0.1703, 0.3278, 0.7259], ["Ba", 0.0165, 0.3704, 0.8773], ["O", 0.2554, 0.7284, 0.7966], ["N", 0.2116, 0.3421, 0.6371], ["Ba", 0.8182, 0.5005, 0.673], ["O", 0.3359, 0.45, 0.8542], ["O", 0.8481, 0.4385, 0.7891], ["O", 0.5065, 0.7776, 0.6841], ["O", 0.8351, 0.1669, 0.962], ["O", 0.6844, 0.8146, 0.6352], ["O", 0.9991, 0.4917, 0.6409], ["Ti", 0.5349, 0.7587, 0.7516], ["O", 0.1645, 0.8735, 0.6351], ["Ti", 0.1626, 0.9914, 0.6633], ["Ti", 0.6991, 0.8437, 0.8943], ["Ti", 0.8542, 0.8181, 0.6536], ["O", 0.5823, 0.7638, 0.788], ["Ti", 0.2898, 0.2743, 0.8643], ["O", 0.4696, 0.9792, 0.9597], ["O", 0.1484, 0.8913, 0.9625], ["O", 0.9763, 0.9953, 0.9613], ["O", 0.309, 0.9743, 0.8984], ["O", 0.6531, 0.3099, 0.9611], ["O", 0.2944, 0.4977, 0.9069], ["O", 0.854, 0.6756, 0.9619], ["Ba", 0.2541, 0.7367, 0.6662], ["O", 0.0156, 0.7718, 0.9106], ["O", 0.6446, 0.4646, 0.7236], ["O", 0.8723, 0.2552, 0.7305], ["Ti", 0.3453, 0.3401, 0.6571], ["Ba", 0.6175, 0.9327, 0.8247], ["Ti", 0.5217, 0.6593, 0.6551], ["Ba", 0.3517, 0.5296, 0.8024], ["Ti", 0.9618, 0.0471, 0.8478], ["O", 0.7867, 0.4453, 0.8537], ["O", 0.0673, 0.7117, 0.7521], ["Ti", 0.9074, 0.5169, 0.8254], ["O", 0.7631, 0.0297, 0.9098], ["N", 0.3513, 0.666, 0.9597], ["Ba", 0.3229, 0.9245, 0.7417], ["O", 0.7844, 0.9026, 0.8596], ["O", 0.1423, 0.5392, 0.7031], ["Ti", 0.3219, 0.4933, 0.9453], ["O", 0.0721, 0.9346, 0.8607], ["O", 0.4325, 0.5456, 0.741], ["N", 0.3624, 0.2016, 0.7398], ["O", 0.9846, 0.9877, 0.6362], ["Ti", 0.3413, 0.2081, 0.7824], ["O", 0.5324, 0.3353, 0.7904], ["O", 0.0692, 0.5056, 0.8269], ["Ti", 0.5657, 0.5729, 0.7139], ["Ti", 0.6742, 0.8725, 0.7019], ["Ti", 0.71, 0.1294, 0.719], ["Ti", 0.4218, 0.6225, 0.8803], ["Ti", 0.2201, 0.7121, 0.8368], ["O", 0.348, 0.711, 0.7436], ["Ti", 0.6634, 0.2881, 0.7825], ["O", 0.6314, 0.1584, 0.8075], ["O", 0.0108, 0.0018, 0.8132], ["O", 0.8197, 0.8376, 0.9207], ["Ti", 0.8101, 0.3133, 0.9461], ["O", 0.1237, 0.4829, 0.7655], ["O", 0.1727, 0.3463, 0.9614], ["Ba", 0.5261, 0.1688, 0.8597], ["O", 0.4204, 0.5072, 0.6835], ["O", 0.1856, 0.1676, 0.6823], ["N", 0.6533, 0.8671, 0.9612], ["O", 0.4661, 0.4699, 0.9594], ["Ba", 0.9826, 0.2115, 0.7755], ["O", 0.0485, 0.0454, 0.7404], ["O", 0.5084, 0.4953, 0.6352], ["Ti", 0.8157, 0.9965, 0.9438], ["O", 0.2384, 0.2842, 0.7839], ["O", 0.8484, 0.6779, 0.634], ["Ti", 0.0846, 0.6188, 0.7797]]}, "structure_after_r2scan": {"lattice_angstrom": [[9.567, 5.524, 0.0], [-9.567, 5.524, 0.0], [0.0, 0.0, 46.988]], "sites_fractional": [["Ga", 0.002, 0.4997, 0.6021], ["Ga", 0.1673, 0.8383, 0.5969], ["Ga", 0.0034, 0.0006, 0.5966], ["Ga", 0.1747, 0.3349, 0.5989], ["Ga", 0.3405, 0.665, 0.5961], ["Ga", 0.3345, 0.1657, 0.597], ["Ga", 0.5017, 0.499, 0.5959], ["Ga", 0.6689, 0.832, 0.5962], ["Ga", 0.4989, 0.9981, 0.5978], ["Ga", 0.6647, 0.3303, 0.5978], ["Ga", 0.8355, 0.666, 0.5948], ["Ga", 0.836, 0.1681, 0.5898], ["N", 0.1696, 0.6676, 0.5858], ["N", 0.3364, 0.0014, 0.5828], ["N", 0.1684, 0.1657, 0.5833], ["N", 0.3363, 0.4995, 0.582], ["N", 0.5048, 0.8367, 0.5832], ["N", 0.501, 0.3315, 0.5831], ["N", 0.6685, 0.6659, 0.5822], ["N", 0.8355, 0.0003, 0.583], ["N", 0.6669, 0.1649, 0.5833], ["N", 0.8346, 0.496, 0.5845], ["N", 0.0007, 0.834, 0.5821], ["N", 0.0053, 0.3356, 0.5846], ["Ga", 0.1667, 0.6668, 0.5433], ["Ga", 0.3335, 0.0004, 0.5419], ["Ga", 0.1674, 0.167, 0.5422], ["Ga", 0.3338, 0.4998, 0.5415], ["Ga", 0.5005, 0.8341, 0.542], ["Ga", 0.4998, 0.333, 0.542], ["Ga", 0.6665, 0.666, 0.5414], ["Ga", 0.8337, 0.9984, 0.5411], ["Ga", 0.6645, 0.1663, 0.5414], ["Ga", 0.8338, 0.499, 0.5427], ["Ga", 0.0005, 0.8337, 0.5414], ["Ga", 0.0035, 0.3366, 0.5421], ["N", 0.0, 0.5, 0.5282], ["N", 0.1667, 0.8333, 0.5282], ["N", 0.0, 0.0, 0.5282], ["N", 0.1667, 0.3333, 0.5282], ["N", 0.3333, 0.6667, 0.5282], ["N", 0.3333, 0.1667, 0.5282], ["N", 0.5, 0.5, 0.5282], ["N", 0.6667, 0.8333, 0.5282], ["N", 0.5, 0.0, 0.5282], ["N", 0.6667, 0.3333, 0.5282], ["N", 0.8333, 0.6667, 0.5282], ["N", 0.8333, 0.1667, 0.5282], ["Ga", 0.0, 0.5, 0.4866], ["Ga", 0.1667, 0.8333, 0.4866], ["Ga", 0.0, 0.0, 0.4866], ["Ga", 0.1667, 0.3333, 0.4866], ["Ga", 0.3333, 0.6667, 0.4866], ["Ga", 0.3333, 0.1667, 0.4866], ["Ga", 0.5, 0.5, 0.4866], ["Ga", 0.6667, 0.8333, 0.4866], ["Ga", 0.5, 0.0, 0.4866], ["Ga", 0.6667, 0.3333, 0.4866], ["Ga", 0.8333, 0.6667, 0.4866], ["Ga", 0.8333, 0.1667, 0.4866], ["N", 0.1667, 0.6667, 0.4729], ["N", 0.3333, 1.0, 0.4729], ["N", 0.1667, 0.1667, 0.4729], ["N", 0.3333, 0.5, 0.4729], ["N", 0.5, 0.8333, 0.4729], ["N", 0.5, 0.3333, 0.4729], ["N", 0.6667, 0.6667, 0.4729], ["N", 0.8333, 1.0, 0.4729], ["N", 0.6667, 0.1667, 0.4729], ["N", 0.8333, 0.5, 0.4729], ["N", 0.0, 0.8333, 0.4729], ["N", 1.0, 0.3333, 0.4729], ["Ga", 0.1667, 0.6667, 0.4313], ["Ga", 0.3333, 1.0, 0.4313], ["Ga", 0.1667, 0.1667, 0.4313], ["Ga", 0.3333, 0.5, 0.4313], ["Ga", 0.5, 0.8333, 0.4313], ["Ga", 0.5, 0.3333, 0.4313], ["Ga", 0.6667, 0.6667, 0.4313], ["Ga", 0.8333, 1.0, 0.4313], ["Ga", 0.6667, 0.1667, 0.4313], ["Ga", 0.8333, 0.5, 0.4313], ["Ga", 0.0, 0.8333, 0.4313], ["Ga", 1.0, 0.3333, 0.4313], ["N", 0.0, 0.5, 0.4177], ["N", 0.1667, 0.8333, 0.4177], ["N", 0.0, 0.0, 0.4177], ["N", 0.1667, 0.3333, 0.4177], ["N", 0.3333, 0.6667, 0.4177], ["N", 0.3333, 0.1667, 0.4177], ["N", 0.5, 0.5, 0.4177], ["N", 0.6667, 0.8333, 0.4177], ["N", 0.5, 0.0, 0.4177], ["N", 0.6667, 0.3333, 0.4177], ["N", 0.8333, 0.6667, 0.4177], ["N", 0.8333, 0.1667, 0.4177], ["Ga", 0.0, 0.5, 0.376], ["Ga", 0.1667, 0.8333, 0.376], ["Ga", 0.0, 0.0, 0.376], ["Ga", 0.1667, 0.3333, 0.376], ["Ga", 0.3333, 0.6667, 0.376], ["Ga", 0.3333, 0.1667, 0.376], ["Ga", 0.5, 0.5, 0.376], ["Ga", 0.6667, 0.8333, 0.376], ["Ga", 0.5, 0.0, 0.376], ["Ga", 0.6667, 0.3333, 0.376], ["Ga", 0.8333, 0.6667, 0.376], ["Ga", 0.8333, 0.1667, 0.376], ["N", 0.1667, 0.6667, 0.3624], ["N", 0.3333, 1.0, 0.3624], ["N", 0.1667, 0.1667, 0.3624], ["N", 0.3333, 0.5, 0.3624], ["N", 0.5, 0.8333, 0.3624], ["N", 0.5, 0.3333, 0.3624], ["N", 0.6667, 0.6667, 0.3624], ["N", 0.8333, 1.0, 0.3624], ["N", 0.6667, 0.1667, 0.3624], ["N", 0.8333, 0.5, 0.3624], ["N", 0.0, 0.8333, 0.3624], ["N", 1.0, 0.3333, 0.3624], ["H", 0.3333, 1.0, 0.3407], ["H", 0.1667, 0.1667, 0.3407], ["H", 0.3333, 0.5, 0.3407], ["H", 0.5, 0.8333, 0.3407], ["H", 0.6667, 0.6667, 0.3407], ["H", 0.6667, 0.1667, 0.3407], ["H", 0.8333, 0.5, 0.3407], ["H", 0.0, 0.8333, 0.3407], ["H", 1.0, 0.3333, 0.3407], ["Ga", 0.996, 0.4996, 0.999], ["Ga", 0.1633, 0.8385, 0.9987], ["Ga", 0.9969, 0.9981, 0.0009], ["Ga", 0.164, 0.3365, 0.9998], ["Ga", 0.3323, 0.6683, 0.9992], ["Ga", 0.3308, 0.1666, 0.0096], ["Ga", 0.4959, 0.5, 0.9983], ["Ga", 0.6619, 0.8339, 0.9999], ["Ga", 0.4999, 0.9983, 0.9986], ["Ga", 0.665, 0.3319, 0.0002], ["Ga", 0.8318, 0.6656, 0.0003], ["Ga", 0.8334, 0.1666, 0.002], ["N", 0.1632, 0.6696, 0.0118], ["N", 0.3338, 0.0001, 0.014], ["N", 0.1632, 0.1676, 0.0138], ["N", 0.3317, 0.5005, 0.0141], ["N", 0.4964, 0.8339, 0.0146], ["N", 0.4997, 0.3352, 0.0138], ["N", 0.6632, 0.6654, 0.0125], ["N", 0.8322, 0.9996, 0.0146], ["N", 0.664, 0.1645, 0.0138], ["N", 0.8295, 0.4987, 0.014], ["N", 0.9969, 0.8334, 0.0147], ["N", 0.9994, 0.3353, 0.0143], ["Ga", 0.1662, 0.6667, 0.0541], ["Ga", 0.3337, 0.9969, 0.0559], ["Ga", 0.1634, 0.167, 0.0562], ["Ga", 0.3336, 0.5007, 0.0549], ["Ga", 0.4995, 0.8332, 0.0552], ["Ga", 0.503, 0.3368, 0.056], ["Ga", 0.6664, 0.6669, 0.0545], ["Ga", 0.8325, 0.9995, 0.0555], ["Ga", 0.6658, 0.1657, 0.0551], ["Ga", 0.8336, 0.5003, 0.0551], ["Ga", 0.9995, 0.8329, 0.0554], ["Ga", 0.0001, 0.3342, 0.0553], ["N", 0.0, 0.5, 0.0689], ["N", 0.1667, 0.8333, 0.0689], ["N", 0.0, 0.0, 0.0689], ["N", 0.1667, 0.3333, 0.0689], ["N", 0.3333, 0.6667, 0.0689], ["N", 0.3333, 0.1667, 0.0689], ["N", 0.5, 0.5, 0.0689], ["N", 0.6667, 0.8333, 0.0689], ["N", 0.5, 0.0, 0.0689], ["N", 0.6667, 0.3333, 0.0689], ["N", 0.8333, 0.6667, 0.0689], ["N", 0.8333, 0.1667, 0.0689], ["Ga", 0.0, 0.5, 0.1105], ["Ga", 0.1667, 0.8333, 0.1105], ["Ga", 0.0, 0.0, 0.1105], ["Ga", 0.1667, 0.3333, 0.1105], ["Ga", 0.3333, 0.6667, 0.1105], ["Ga", 0.3333, 0.1667, 0.1105], ["Ga", 0.5, 0.5, 0.1105], ["Ga", 0.6667, 0.8333, 0.1105], ["Ga", 0.5, 0.0, 0.1105], ["Ga", 0.6667, 0.3333, 0.1105], ["Ga", 0.8333, 0.6667, 0.1105], ["Ga", 0.8333, 0.1667, 0.1105], ["N", 0.1667, 0.6667, 0.1242], ["N", 0.3333, 1.0, 0.1242], ["N", 0.1667, 0.1667, 0.1242], ["N", 0.3333, 0.5, 0.1242], ["N", 0.5, 0.8333, 0.1242], ["N", 0.5, 0.3333, 0.1242], ["N", 0.6667, 0.6667, 0.1242], ["N", 0.8333, 1.0, 0.1242], ["N", 0.6667, 0.1667, 0.1242], ["N", 0.8333, 0.5, 0.1242], ["N", 0.0, 0.8333, 0.1242], ["N", 1.0, 0.3333, 0.1242], ["Ga", 0.1667, 0.6667, 0.1658], ["Ga", 0.3333, 1.0, 0.1658], ["Ga", 0.1667, 0.1667, 0.1658], ["Ga", 0.3333, 0.5, 0.1658], ["Ga", 0.5, 0.8333, 0.1658], ["Ga", 0.5, 0.3333, 0.1658], ["Ga", 0.6667, 0.6667, 0.1658], ["Ga", 0.8333, 1.0, 0.1658], ["Ga", 0.6667, 0.1667, 0.1658], ["Ga", 0.8333, 0.5, 0.1658], ["Ga", 0.0, 0.8333, 0.1658], ["Ga", 1.0, 0.3333, 0.1658], ["N", 0.0, 0.5, 0.1794], ["N", 0.1667, 0.8333, 0.1794], ["N", 0.0, 0.0, 0.1794], ["N", 0.1667, 0.3333, 0.1794], ["N", 0.3333, 0.6667, 0.1794], ["N", 0.3333, 0.1667, 0.1794], ["N", 0.5, 0.5, 0.1794], ["N", 0.6667, 0.8333, 0.1794], ["N", 0.5, 0.0, 0.1794], ["N", 0.6667, 0.3333, 0.1794], ["N", 0.8333, 0.6667, 0.1794], ["N", 0.8333, 0.1667, 0.1794], ["Ga", 0.0, 0.5, 0.2211], ["Ga", 0.1667, 0.8333, 0.2211], ["Ga", 0.0, 0.0, 0.2211], ["Ga", 0.1667, 0.3333, 0.2211], ["Ga", 0.3333, 0.6667, 0.2211], ["Ga", 0.3333, 0.1667, 0.2211], ["Ga", 0.5, 0.5, 0.2211], ["Ga", 0.6667, 0.8333, 0.2211], ["Ga", 0.5, 0.0, 0.2211], ["Ga", 0.6667, 0.3333, 0.2211], ["Ga", 0.8333, 0.6667, 0.2211], ["Ga", 0.8333, 0.1667, 0.2211], ["N", 0.1667, 0.6667, 0.2347], ["N", 0.3333, 1.0, 0.2347], ["N", 0.1667, 0.1667, 0.2347], ["N", 0.3333, 0.5, 0.2347], ["N", 0.5, 0.8333, 0.2347], ["N", 0.5, 0.3333, 0.2347], ["N", 0.6667, 0.6667, 0.2347], ["N", 0.8333, 1.0, 0.2347], ["N", 0.6667, 0.1667, 0.2347], ["N", 0.8333, 0.5, 0.2347], ["N", 0.0, 0.8333, 0.2347], ["N", 1.0, 0.3333, 0.2347], ["H", 0.3333, 1.0, 0.2564], ["H", 0.1667, 0.1667, 0.2564], ["H", 0.3333, 0.5, 0.2564], ["H", 0.5, 0.8333, 0.2564], ["H", 0.6667, 0.6667, 0.2564], ["H", 0.6667, 0.1667, 0.2564], ["H", 0.8333, 0.5, 0.2564], ["H", 0.0, 0.8333, 0.2564], ["H", 1.0, 0.3333, 0.2564], ["O", 0.9608, 0.4669, 0.9609], ["Ti", 0.1976, 0.1832, 0.7222], ["Ti", 0.248, 0.5304, 0.7321], ["O", 0.8074, 0.3353, 0.9097], ["Ti", 0.5322, 0.2757, 0.718], ["O", 0.316, 0.0069, 0.6816], ["Ba", 0.9268, 0.8239, 0.7661], ["N", 0.6331, 0.9491, 0.7344], ["O", 0.3945, 0.6722, 0.6335], ["O", 0.4832, 0.3002, 0.6821], ["O", 0.1369, 0.6783, 0.872], ["O", 0.6149, 0.1827, 0.6914], ["O", 0.4364, 0.2912, 0.89], ["Ba", 0.028, 0.3019, 0.6765], ["Ti", 0.984, 0.8309, 0.9434], ["O", 0.1157, 0.1996, 0.8732], ["O", 0.6397, 0.2949, 0.6363], ["O", 0.397, 0.7161, 0.8483], ["Ba", 0.382, 0.15, 0.938], ["O", 0.905, 0.163, 0.8358], ["O", 0.6108, 0.6548, 0.8806], ["Ti", 0.4973, 0.151, 0.6581], ["N", 0.3241, 0.1882, 0.8337], ["Ba", 0.7641, 0.5492, 0.8987], ["O", 0.244, 0.02, 0.7874], ["N", 0.6941, 0.7492, 0.7303], ["O", 0.4875, 0.0087, 0.6367], ["O", 0.3433, 0.1717, 0.6369], ["O", 0.0041, 0.8652, 0.6799], ["Ti", 0.4892, 0.8346, 0.9422], ["O", 0.79, 0.055, 0.6884], ["O", 0.969, 0.6453, 0.801], ["Ti", 0.1932, 0.0086, 0.8259], ["O", 0.2775, 0.9035, 0.8426], ["N", 0.5145, 0.7999, 0.9034], ["O", 0.6143, 0.1954, 0.7455], ["O", 0.7044, 0.7058, 0.679], ["Ti", 0.1647, 0.8588, 0.882], ["O", 0.1802, 0.3359, 0.7261], ["Ba", 0.0295, 0.3806, 0.8791], ["O", 0.269, 0.7484, 0.7982], ["N", 0.2197, 0.3463, 0.6368], ["Ba", 0.8043, 0.4896, 0.671], ["O", 0.3582, 0.4623, 0.8539], ["O", 0.8328, 0.3523, 0.7929], ["O", 0.5171, 0.784, 0.6839], ["O", 0.8382, 0.1682, 0.9623], ["O", 0.6911, 0.8173, 0.6346], ["O", 0.9962, 0.4867, 0.6404], ["Ti", 0.5534, 0.7636, 0.7521], ["O", 0.1685, 0.8776, 0.6346], ["Ti", 0.1696, 0.0004, 0.6622], ["Ti", 0.7121, 0.8498, 0.8946], ["Ti", 0.8612, 0.8223, 0.6537], ["O", 0.6036, 0.768, 0.7882], ["Ti", 0.308, 0.2872, 0.8651], ["O", 0.4743, 0.982, 0.9596], ["O", 0.1548, 0.8955, 0.9625], ["O", 0.9816, 0.9975, 0.9615], ["O", 0.3208, 0.9821, 0.8988], ["O", 0.6554, 0.3093, 0.9612], ["O", 0.3052, 0.4963, 0.9067], ["O", 0.8596, 0.6768, 0.9616], ["Ba", 0.2647, 0.7501, 0.6673], ["O", 0.0238, 0.774, 0.9106], ["O", 0.6534, 0.4653, 0.723], ["O", 0.881, 0.268, 0.727], ["Ti", 0.3524, 0.3458, 0.6573], ["Ba", 0.6367, 0.9364, 0.8247], ["Ti", 0.5281, 0.6647, 0.6552], ["Ba", 0.3629, 0.5387, 0.8025], ["Ti", 0.9761, 0.0608, 0.8487], ["O", 0.8086, 0.4387, 0.8521], ["O", 0.1018, 0.7413, 0.7496], ["Ti", 0.9129, 0.4829, 0.8214], ["O", 0.7755, 0.036, 0.9104], ["N", 0.3532, 0.6664, 0.9595], ["Ba", 0.3609, 0.9435, 0.7471], ["O", 0.8005, 0.9118, 0.8606], ["O", 0.1657, 0.5508, 0.7027], ["Ti", 0.3259, 0.4943, 0.9453], ["O", 0.0826, 0.9415, 0.8617], ["O", 0.4444, 0.5497, 0.7412], ["N", 0.367, 0.2043, 0.7395], ["O", 0.9909, 0.9928, 0.6357], ["Ti", 0.3473, 0.2161, 0.7823], ["O", 0.541, 0.3365, 0.7897], ["O", 0.0936, 0.5169, 0.8275], ["Ti", 0.5748, 0.5745, 0.7141], ["Ti", 0.6858, 0.8766, 0.7016], ["Ti", 0.72, 0.1341, 0.717], ["Ti", 0.4354, 0.6282, 0.8808], ["Ti", 0.2383, 0.7178, 0.8386], ["O", 0.3646, 0.7178, 0.7459], ["Ti", 0.6454, 0.2551, 0.7832], ["O", 0.5674, 0.1053, 0.8046], ["O", 0.0212, 0.0111, 0.8145], ["O", 0.8303, 0.8417, 0.9208], ["Ti", 0.8133, 0.3151, 0.9463], ["O", 0.1335, 0.4943, 0.7649], ["O", 0.1741, 0.3479, 0.961], ["Ba", 0.5269, 0.1567, 0.8611], ["O", 0.43, 0.5127, 0.6833], ["O", 0.1923, 0.1726, 0.682], ["N", 0.6567, 0.867, 0.961], ["O", 0.4683, 0.4699, 0.9597], ["Ba", 0.9894, 0.224, 0.7741], ["O", 0.0495, 0.0552, 0.74], ["O", 0.5157, 0.4997, 0.635], ["Ti", 0.8214, 0.9987, 0.9444], ["O", 0.2465, 0.2943, 0.784], ["O", 0.8551, 0.6818, 0.6339], ["Ti", 0.1118, 0.6434, 0.7772]]}, "definitions": "The barrier for holes is the channel's valence edge less the insulator's, and that for electrons is the insulator's conduction edge less the channel's. By our own rule, the glass's valence edge passes over one filled level for every 20 anions, which in oxides usually puts it 0.2 to 0.7 eV under the highest, and with nitrogen can put it further. Its conduction edge passes over up to as many empty levels that are spread over fewer than ten atoms.", "run_times": ["r²SCAN and HSE06 on the channel's crystal (4 atoms): 11 s on 16 vCPUs (Intel Xeon).", "melt, quench and vibrations of the glass with PET-MAD, 6 runs (97 atoms): 1,449 to 1,665 s each on 4 vCPUs (AMD EPYC).", "r²SCAN relaxation of the glass in the DFT code, 6 runs (97 atoms): 287 to 1,271 s each on 16 vCPUs (Intel Xeon).", "levels of the glass in the DFT code, once with HSE06 and twice with dielectric-dependent PBE0, 6 runs (97 atoms): 453 to 743 s each on 16 vCPUs (Intel Xeon).", "melt and quench of the insulator on the channel with PET-MAD, 10 runs (281 atoms): 1,056 to 3,447 s each on 16 vCPUs (AMD EPYC).", "r²SCAN relaxation of the stack in the DFT code, 10 runs (371 atoms): 430 to 963 s each on 16 vCPUs (Intel Xeon)."]}